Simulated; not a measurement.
{"formula": "YTa2Ga2", "space_group": "I4/mmm", "property": "optical response and colour of a metal", "method": {"name": "r²SCAN", "program": "dft", "known_error": "In our tests on 21 metals, its reflectance near 633 nm missed the measured one by 4 percentage points in the median, but by 19 to 28 in copper, TiN and AuAl₂, and in an earlier test by 38 in VN."}, "notes": ["The spectrum is that of independent particles, without local fields or spin–orbit coupling. The free electrons' damping isn't calculated, but taken as 0.1 eV. The transitions between bands are smeared by 0.1 eV, and their lifetimes, which would smooth peaks and dips, are left out.", "A reflectance is a flat surface's at normal incidence, and the colour is that of its mirror reflection in daylight. They and ε are means over polarisations. The film is free-standing and has that mean ε, and the sunlight is AM1.5G. The sphere is far smaller than the wavelength, and a value for a range is a mean over photon energy. The dip is the lowest clear local minimum from 390 to 750 nm, and its place is only rough.", "The lowest plasmon is taken as the first energy at which ε₁ rises through zero with an ε₂ under 2, or under 5 if that zero is sharp. The strongest peak of energy loss can lie far higher. Over 8 eV ε₁ often grazes zero, so the plasmon can be many eV wide, and another zero could have counted. Its energy hasn't been tested against measurement."], "values": {"unscreened_plasma_energy_of_free_electrons_eV": 5.18, "least_unscreened_plasma_energy_over_polarisations_eV": 4.69, "polarisation_of_plasmon_and_onset": "across c", "lowest_plasmon_eV": 16.33, "interband_onset_eV": null, "reflectance_percent": {"450 nm": 46, "550 nm": 40, "633 nm": 42, "650 nm": 43}, "permittivity_at_633_nm": {"ε1": 2.5, "ε2": 12}, "dip_in_reflectance": {"wavelength_nm": 590, "reflectance_percent": 40}, "interband_ε2": {"0.5 eV": 30, "0.75 eV": 13, "1 eV": 11, "1.25 eV": 21, "1.5 eV": 15, "2 eV": 11, "3 eV": 18, "5 eV": 8.6}, "colour_CIELAB": {"L*": 70, "a*": 3, "b*": -6, "C*": 6}, "sunlight_absorbed_by_an_opaque_piece_percent": 46, "daylight_through_a_10_nm_film_percent": 34, "width_of_hyperbolic_range_eV": 0.0, "absorption_of_a_small_sphere_in_water_um2_per_um3": {"400 to 700 nm": 14, "700 to 1350 nm": 8.3}, "mean_interband_ε2_from_800_to_2500_nm": 17}, "structure": {"cell": {"a": 4.01, "c": 12.187}, "sites": [["Y", "2a", 0, 0, 0], ["Ta", "4d", 0, 0.5, 0.25], ["Ga", "4e", 0, 0, 0.3998]], "relaxed_in": "r²SCAN", "starting_structure": "a calculated one from the Alexandria database"}, "ground_state": {"method": "r²SCAN", "program": "dft", "energy_above_hull_meV_per_atom": 106, "magnetic_order": "none"}, "notes_on_the_results": {"notes": ["The free electrons' plasma energy is 5.18 eV (5.4 across c and 4.7 along c). The plasmon is given for light polarised across c, where the crystal conducts best. That polarisation's ε₁ first rises through zero at 1.88 eV, but with an ε₂ of 12 that is too damped to count as a plasmon. The lowest zero that is sharp, or has little loss, is the plasmon at 16.33 eV.", "Up to 8 eV, the mean ε₂ of the transitions between bands has local peaks of 21 at 1.3 eV and 18 at 3.0 eV. For light polarised across c, the ε₂ of the transitions between bands is already over 1 at 0.3 eV, the lowest energy that is looked at, so no onset is given. A clear window, in which it stays under 1 just above the plasmon, is looked for only where the plasmon lies under 5 eV.", "Between 0.5 and 5 eV, a small sphere of it in water absorbs with its most prominent peak at 1.05 eV, where its cross-section for each volume is 7.2 μm² per μm³ and ε is −6.3 + 15i for the polarisation that absorbs most. By 5 eV that cross-section has risen further, to 49. The sphere's plasmon needs ε₁ near −3.5 and a small ε₂.", "From 5.12 eV to 6.60 eV, ε₁ is negative for one polarisation and positive for another, and that is the widest of several such stretches. But to count as hyperbolic it has to be larger in size than ε₂ in both, and no such range is 0.05 eV wide. Within that stretch it comes nearest at 5.98 eV, where ε is −1.7 + 8.8i across c and 1.5 + 8.2i along c."]}, "run_times": {"this_property": ["r²SCAN single point with independent-particle optics (5 atoms, 800 k-points, 400-point k-mesh for the optics, 77 bands, k·p interpolation between the k-points): 69 s on 4 vCPUs (Intel Xeon)."]}}